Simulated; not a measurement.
{"material": "amorphous Si₆₈Ca₂₆Mg₆ oxide", "family": "silicate glasses and oxynitrides", "design": {"base": "Si", "second": "Mg", "second_percent": 6, "third": "Ca", "third_percent": 26, "fourth": null, "fourth_percent": 0, "nitrogen": 0}, "nominal_atomic_percent": {"Ca": 9.7, "Mg": 2.24, "O": 62.69, "Si": 25.37}, "method": "One cell of this glass, which learned potentials quenched from the melt and DFT then relaxed. One cell's values scatter about the glass's. Springs kept the hot anions from pairing. So fast a quench leaves more disorder than a real glass has, and the composition may really crystallise or unmix. VASP then calculated the cells in r²SCAN+rVV10 at one k-point, without spin. A learned potential proposes how the ions follow a strain or a field, and directions in which it slides are pinned. That can leave one cell's modulus a fifth too high. The moduli are Voigt's averages, an upper bound. Neighbours are counted within 1.32 times the cation's usual distance to its three nearest anions, and their means are over the cations. The mean bond length averages each kind of bond's median. The formation energy is from the elements' crystals and molecules, with no correction. The electrons' responses are plain r²SCAN's. The spectrum is of independent electrons on a finer mesh, with the empty bands raised by HSE06's shift. Tauc's line is fitted where α is 30,000 to 200,000 per cm, and no gap is given where it ends well below the cells' lowest transitions. The index is at 633 nm, from ε∞ in a finite field, with that spectrum's dispersion.", "check_against_measurements": {"summary": "Against measurements on dense films and bulk glasses of oxides and oxynitrides, this method's mean error, and its root-mean-square error in a change, were: density 1% low and 5% (45 cases); Young's modulus 18% low and 21% (29 cases); index 1% high and 3% (34 cases); dielectric constant κ 3% low and 37% (76 cases); Tauc gap 13% low and 23% (31 cases, and 1 with no value). Over amorphous materials of all sorts, they were 1% high and 2% for 50 bond lengths, and 1% high and 13% for 53 coordination numbers. No formation energy or thermal conductivity was compared.", "properties": {"density": {"bar": "met", "least_change_taken_as_resolved": "12%"}, "Young's modulus": {"bar": "missed, with an error in a change of 21% (23% among films), against a bar of 11% and 64% for predicting no change", "least_change_taken_as_resolved": "26%"}, "refractive index": {"bar": "missed, with an error in a change of 4.1% among films, against a bar of 3.5% and 19% for predicting no change", "least_change_taken_as_resolved": "7%"}, "dielectric constant κ": {"bar": "missed, with an error in a change of 37% (45% among films), against a bar of 15% and 90% for predicting no change", "least_change_taken_as_resolved": "57%"}, "Tauc gap": {"bar": "missed, with an error in a change of 23%, against a bar of 9% and 39% for predicting no change", "least_change_taken_as_resolved": "26%"}, "mean bond length": {"bar": "missed, with an error in a change of 2.7% among films, against a bar of 2% and 22% for predicting no change", "least_change_taken_as_resolved": "4%"}, "mean coordination number": {"bar": "missed, with an error in a change of 13% (15% among films), against a bar of 10% and 69% for predicting no change", "least_change_taken_as_resolved": "17%"}}}, "atoms_in_the_cell": {"Ca": 9, "Mg": 3, "O": 62, "Si": 25}, "density_g_per_cm3": 2.564, "mean_coordination": 4.378, "mean_bond_length_angstrom": 1.866, "formation_energy_ev_per_atom": -3.086, "static_dielectric_constant": 6.651, "refractive_index": 1.562, "tauc_gap_ev": 6.363, "electronic_dielectric_constant": 2.406, "hse06_gap_between_levels_at_gamma_ev": 5.628, "failures": ["It gave no elastic constants. They came out unstable, which this method's noise can cause."], "structure_from_the_learned_potential": {"cubic_cell_side_angstrom": 11.17, "positions_angstrom": {"Ca": [[7.876, 10.436, 9.033], [6.488, 1.306, 5.642], [7.04, 6.949, 7.593], [0.751, 6.272, 9.802], [7.579, 8.387, 4.514], [7.838, 7.397, 0.787], [4.013, 6.863, 10.511], [3.193, 0.121, 6.219], [3.875, 1.425, 2.363]], "Mg": [[3.106, 2.5, 10.373], [0.748, 0.067, 9.418], [9.423, 0.68, 5.087]], "O": [[10.735, 6.557, 7.643], [2.069, 10.428, 8.21], [10.006, 0.344, 9.085], [8.772, 2.575, 8.698], [9.966, 4.262, 3.583], [7.609, 4.817, 4.675], [9.551, 8.723, 8.588], [6.59, 9.603, 2.456], [10.953, 8.908, 1.534], [1.45, 2.044, 9.27], [7.957, 10.721, 4.382], [5.367, 10.646, 6.242], [10.919, 1.961, 7.201], [2.086, 3.151, 6.919], [10.03, 7.132, 10.639], [8.569, 2.419, 4.941], [5.953, 7.998, 5.917], [4.377, 8.68, 3.395], [10.639, 0.413, 0.736], [5.407, 7.8, 0.956], [8.582, 0.607, 6.936], [3.879, 9.499, 9.969], [8.828, 7.722, 6.273], [5.946, 0.934, 3.273], [7.672, 3.984, 10.675], [5.295, 5.347, 3.645], [3.289, 4.037, 4.771], [4.05, 3.917, 9.586], [1.955, 7.955, 2.706], [2.207, 1.213, 4.045], [6.457, 3.716, 8.328], [0.023, 9.597, 10.461], [8.48, 9.247, 10.845], [5.504, 6.058, 8.99], [7.098, 4.194, 2.093], [2.873, 3.042, 1.083], [6.437, 9.069, 8.193], [2.949, 5.255, 2.52], [10.959, 8.47, 4.134], [1.181, 10.688, 2.381], [9.332, 5.112, 1.167], [0.117, 4.243, 8.379], [8.295, 0.337, 1.957], [10.555, 1.266, 3.189], [1.908, 10.758, 0.046], [10.919, 6.503, 2.569], [2.246, 5.519, 0.06], [0.098, 8.918, 6.663], [4.375, 4.587, 7.049], [3.899, 8.864, 7.368], [7.467, 6.744, 2.908], [8.699, 5.135, 8.467], [4.178, 10.182, 1.355], [2.267, 7.728, 9.13], [9.159, 2.579, 1.225], [0.63, 4.198, 1.699], [4.127, 0.935, 10.859], [9.782, 4.5, 6.144], [3.214, 6.698, 4.663], [2.218, 9.185, 4.993], [4.372, 2.055, 6.161], [0.216, 10.923, 4.962]], "Si": [[3.565, 3.424, 6.252], [6.864, 5.319, 3.304], [5.451, 9.178, 6.904], [10.05, 8.003, 7.225], [0.859, 0.538, 3.571], [7.14, 11.072, 3.019], [10.101, 5.062, 7.593], [3.709, 5.328, 3.921], [9.579, 1.358, 7.955], [2.912, 9.112, 8.636], [0.922, 2.828, 7.977], [9.86, 8.663, 10.243], [5.132, 8.992, 1.97], [9.666, 1.15, 1.771], [8.267, 3.897, 1.007], [10.54, 4.989, 2.271], [2.984, 8.124, 3.954], [7.866, 3.828, 9.072], [0.488, 10.276, 0.848], [3.554, 10.651, 11.07], [0.341, 7.962, 2.686], [0.594, 9.342, 5.214], [5.032, 4.573, 8.555], [8.979, 3.941, 4.831], [2.208, 4.489, 1.293]]}}, "structure_relaxed_by_dft": {"cubic_cell_side_angstrom": 11.128, "positions_angstrom": {"Ca": [[7.836, 10.357, 8.977], [6.469, 1.31, 5.629], [6.97, 6.855, 7.455], [0.757, 6.243, 9.764], [7.627, 8.362, 4.463], [7.81, 7.339, 0.749], [4.012, 6.819, 10.47], [3.193, 0.133, 6.204], [3.86, 1.407, 2.352]], "Mg": [[3.085, 2.484, 10.336], [0.753, 0.059, 9.388], [9.395, 0.69, 5.079]], "O": [[10.71, 6.531, 7.632], [2.075, 10.388, 8.171], [9.975, 0.319, 9.063], [8.752, 2.558, 8.688], [9.901, 4.251, 3.56], [7.566, 4.828, 4.691], [9.516, 8.694, 8.575], [6.579, 9.563, 2.448], [10.866, 8.924, 1.57], [1.444, 2.018, 9.242], [7.943, 10.685, 4.37], [5.348, 10.611, 6.202], [10.874, 1.938, 7.17], [2.069, 3.153, 6.898], [10.005, 7.1, 10.614], [8.521, 2.414, 4.932], [5.935, 7.97, 5.809], [4.357, 8.638, 3.372], [10.628, 0.444, 0.725], [5.397, 7.75, 0.942], [8.539, 0.59, 6.917], [3.886, 9.456, 9.917], [8.803, 7.677, 6.253], [5.919, 0.932, 3.268], [7.597, 3.97, 10.634], [5.26, 5.345, 3.636], [3.274, 4.01, 4.75], [4.026, 3.896, 9.546], [1.929, 7.938, 2.696], [2.218, 1.231, 4.056], [6.425, 3.667, 8.269], [0.046, 9.552, 10.441], [8.446, 9.215, 10.821], [5.523, 6.017, 8.972], [7.054, 4.166, 2.109], [2.844, 3.013, 1.085], [6.43, 8.977, 8.112], [2.912, 5.245, 2.513], [10.901, 8.453, 4.149], [1.208, 10.67, 2.383], [9.262, 5.115, 1.151], [0.107, 4.215, 8.372], [8.268, 0.349, 1.946], [10.519, 1.279, 3.183], [1.926, 10.719, 0.051], [10.846, 6.495, 2.568], [2.247, 5.487, 0.048], [0.101, 8.903, 6.668], [4.351, 4.604, 7.02], [3.896, 8.81, 7.311], [7.451, 6.722, 2.88], [8.65, 5.118, 8.432], [4.194, 10.146, 1.339], [2.27, 7.686, 9.091], [9.128, 2.586, 1.201], [0.602, 4.19, 1.673], [4.132, 0.937, 10.793], [9.758, 4.486, 6.122], [3.175, 6.673, 4.664], [2.212, 9.168, 4.977], [4.368, 2.057, 6.178], [0.221, 10.905, 4.958]], "Si": [[3.549, 3.422, 6.237], [6.83, 5.313, 3.304], [5.442, 9.129, 6.829], [10.015, 7.974, 7.218], [0.866, 0.564, 3.571], [7.12, 11.034, 3.01], [10.063, 5.042, 7.575], [3.676, 5.312, 3.911], [9.538, 1.334, 7.939], [2.917, 9.064, 8.584], [0.912, 2.807, 7.953], [9.83, 8.636, 10.226], [5.129, 8.946, 1.96], [9.638, 1.164, 1.757], [8.21, 3.886, 1.002], [10.473, 4.983, 2.252], [2.966, 8.096, 3.943], [7.826, 3.804, 9.035], [0.498, 10.252, 0.857], [3.565, 10.609, 11.017], [0.313, 7.951, 2.693], [0.593, 9.326, 5.22], [5.017, 4.547, 8.52], [8.933, 3.937, 4.821], [2.186, 4.466, 1.287]]}}, "run_times": ["melt and quench on the learned potential PET-MAD-S 1.6 (with VASP's single points, to correct its pressure), 6 runs (99 to 102 atoms): 6,705 to 8,545 s each on 4 vCPUs (AMD EPYC).", "r²SCAN+rVV10 relaxation in VASP, 6 runs (99 to 102 atoms): 300 to 1,084 s each on 16 vCPUs (AMD EPYC, Intel Xeon).", "r²SCAN response to a field in VASP, 4 runs (99 to 102 atoms): 829 to 2,389 s each on 16 vCPUs (AMD EPYC).", "r²SCAN response to a field in VASP (again, by damped steps, as the Born charges had missed their sum rule), 3 runs (99 to 102 atoms): 1,823 to 2,683 s each on 16 vCPUs (AMD EPYC).", "r²SCAN+rVV10 force constants in VASP, 4 runs (99 to 102 atoms): 527 to 805 s each on 16 vCPUs (AMD EPYC, Intel Xeon).", "r²SCAN+rVV10 elastic constants in VASP, 5 runs (99 to 102 atoms): 878 to 1,058 s each on 16 vCPUs (AMD EPYC, Intel Xeon).", "HSE06 levels in VASP, 4 runs (99 to 102 atoms): 174 to 400 s each on 16 vCPUs (AMD EPYC, Intel Xeon).", "r²SCAN optical spectrum in VASP, 4 runs (99 to 102 atoms): 427 to 696 s each on 16 vCPUs (AMD EPYC, Intel Xeon).", "r²SCAN+rVV10 elastic constants in VASP, with no result: 1,236 s on 16 vCPUs (AMD EPYC)."]}